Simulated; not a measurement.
{"formula": "SiO2", "space_group": "P4_2/mnm", "property": "relaxed structure and formation energy", "method": {"name": "r²SCAN", "program": "dft", "known_error": "On oxides and halides in our tests, it missed measured formation enthalpies by 0.07 eV per atom and volumes by 1% on average. Its competing phases and elements may have used any of our builds. Put on one zero, their energies agreed within 0.13 meV per atom in nine of ten, but about one magnetic run in fifty ended in another state."}, "notes": ["A learned potential took the relaxation's first steps, and DFT finished it. No distortion of lower symmetry was looked for, except any that an order of spins or orbitals brings, so the crystal may be unstable against one.", "The hull is built from a list of measured and predicted phases of these elements, in the same method. Most of those were relaxed by a learned potential and then loosely by DFT, which in a few left the potential's cell as it was.", "The measured crystal that matches it was made under high pressure, and may be only metastable at normal pressure.", "The formation energy is relative to diamond Si and O₂ molecules.", "A real form can lie above another if it is made at high pressure or temperature. DFT can also misrank two forms, as r²SCAN puts rutile above anatase, and hcp Co above bcc.", "The gap in r²SCAN is typically 20 to 30% too narrow, by our tests."], "values": {"formation_energy_eV_per_atom": -2.879, "energy_above_hull_meV_per_atom": 143, "cohesive_energy_eV_per_atom": 6.33, "band_gap_eV": 6.51, "gap_is_direct": true, "least_direct_gap_eV": 6.51, "density_g_per_cm3": 4.27, "volume_Å3_per_atom": 7.79, "magnetic_order": "none", "dimensions_of_bonding": 3, "is_polar": false, "nearest_neighbours_Å": {"Si–O": 1.76}, "neighbours": {"Si": "6 O (4 at 1.76 and 2 at 1.81 Å) [SiO₆ octahedron, angles 81 to 99°]", "O": "3 Si (2 at 1.76 and 1 at 1.81 Å)"}, "shortest_distances_of_other_pairs_Å": {"Si–Si": 2.67}, "lowest_mixture_of_other_formulas": [{"formula": "Si6O13", "space_group": "C2/m", "share_of_atoms": 0.745, "formation_energy_eV_per_atom": -2.693, "structure_is_from": "the Materials Project"}, {"formula": "Si5O8", "space_group": "P1", "share_of_atoms": 0.255, "formation_energy_eV_per_atom": -2.453, "structure_is_from": "the Materials Project"}], "energy_above_that_mixture_meV_per_atom": -247}, "measured": ["Measured at 300 K: a = 4.181 Å and c = 2.667 Å (Endo et al., Physics and Chemistry of Minerals, 1986; COD 9005796). That crystal was made under high pressure. The relaxed volume is 0.3% larger. In the measured cell, the relaxed fractional coordinates put every atom within 0.01 Å of its measured place.", "The measured optical gap is 8.75 eV, the onset of intrinsic absorption, from 290 to 450 K, by optical absorption, on a single crystal, taken here to be of the form with space group P4_2/mnm (Trukhin et al., Solid State Communications, 2004).", "The measured bulk modulus is 308 GPa, at room temperature, by Brillouin light scattering (quoted by Zhang et al., Physical Review Letters, 2021).", "The measured isotropic shear modulus is 220 GPa, at room temperature, from ultrasonic speeds of sound, on a sintered polycrystal (Nishiyama et al., 2011).", "The measured isotropic Young's modulus is 531 GPa, at room temperature, from ultrasonic speeds of sound, on a sintered polycrystal (Nishiyama et al., 2011).", "The measured isotropic Poisson's ratio is 0.204, at room temperature, from ultrasonic speeds of sound, on a sintered polycrystal (Nishiyama et al., 2011).", "The measured hardness is 33 GPa, a Vickers hardness (quoted by Chen et al., arXiv:1102.4063, 2011).", "The measured longitudinal speed of sound is 11.78 km/s, at room temperature, by ultrasonic measurement, on a sintered polycrystal (Nishiyama et al., 2011).", "The measured transverse speed of sound is 7.17 km/s, at room temperature, by ultrasonic measurement, on a sintered polycrystal (Nishiyama et al., 2011).", "The measured Debye temperature is 1183 K, from the elastic constants, on a single crystal (assessed by Robie, USGS Open-File Report 88-663, 1988).", "The measured standard entropy is 8 J/(K·mol of atoms), at 298 K, by thermal relaxation calorimetry (Akaogi et al., 2011).", "The measured Grüneisen parameter is 1.68, at 298 K, from the measured heat capacity (Akaogi et al., 2011).", "The measured refractive index is 1.8, for light polarised in the basal plane (quoted by the Handbook of Mineralogy).", "The measured isotropic chemical shift of its Si atoms is −191.1 ppm, relative to tetramethylsilane, by NMR (quoted by Ponomarev and Kroll, Materials, 2018).", "Measured: cohesive energy 1809.7 kJ/mol, or 6.252 eV per atom (stishovite, 298 K, enthalpy of atomisation from thermochemical data).", "Measured: cohesive energy 6.252 eV per atom (stishovite, 298 K, enthalpy of atomisation from thermochemical data).", "Measured: cohesive energy 1809.7 kJ/mol (stishovite, 298 K, enthalpy of atomisation from thermochemical data).", "Measured: density 4.3 g/cm³ (stishovite, approximate).", "Measured: density 4.287 g/cm³ (stishovite, calculated from cell).", "Measured: density 4.28 g/cm³ (stishovite, ambient conditions).", "Measured: formation enthalpy -3.0207 eV/atom (stishovite, 298 K).", "Measured: formation enthalpy -874.4 kJ/mol (stishovite, 298 K).", "Measured: volume 7.76 Å³/atom (diffraction).", "Measured: volume 7.77 Å³/atom (diffraction)."], "structure": {"cell": {"a": 4.185, "c": 2.669}, "sites": [["Si", "2a", 0, 0, 0], ["O", "4f", 0.3061, 0.3061, 0]], "relaxed_in": "r²SCAN", "before_relaxation": {"source": "a measured one from the Crystallography Open Database", "space_group": "P4_2/mnm", "cell": {"a": 4.181, "c": 2.667}, "sites": [["Si", "2a", 0, 0, 0], ["O", "4f", 0.3058, 0.3058, 0]]}}, "notes_on_the_results": {"notes": ["Through its 6 O, Si shares edges with 2 Si, and corners with 8 Si (Si–O–Si 131°).", "The crystal lies 143 meV per atom above another structure of this formula, a measured one (COD 9005017) in space group P3_221. That structure has a formation energy of −3.021 eV per atom and 12.6 Å³ per atom, and is listed with 9 atoms in its primitive cell. On its own mesh of k-points, that structure's gap is 6.6 eV in r²SCAN.", "No moments survive from a start with parallel spins.", "The band gap is direct, at Γ."]}, "run_times": {"relaxation_and_ground_state": ["r²SCAN single point, 2 runs (6 atoms): 3 s (180 k-points, spin-polarised) and 3 s (784 k-points) on 4 vCPUs.", "r²SCAN relaxation (6 atoms, 180 k-points, 5 steps): 5 s on 4 vCPUs (Intel Xeon 6975P-C).", "r²SCAN single point with band energies, 2 runs (6 atoms, 180 k-points): 2 s (bands at 3 k-points) and 5 s (bands at 138 k-points) on 4 vCPUs (Intel Xeon 6975P-C).", "Together these used 72 vCPU-seconds."]}}